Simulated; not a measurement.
{"formula": "Na2TmReN4", "space_group": "Pmn2_1", "property": "band gap", "method": {"name": "HSE06, without phonons or spin–orbit coupling, but for the values that name the coupling", "program": "our DFT code", "known_error": "In our tests on six semiconductors with 4f electrons in the core, HSE06's gap was narrower than the measured one, mostly an edge of absorption, by 0.35 eV on average and by up to 0.6."}, "notes": ["HSE06's band edges were sought on its k-mesh, at points where the ground state's bands lie at or near their edges, and where its own levels pointed to a narrower gap. So a place that symmetry doesn't fix is usually taken from those bands, and is only rough.", "Real 4f levels can lie within the gap, and absorb light below it.", "Coordinates of k are in the reciprocal axes of the conventional cell.", "The remaining notes are on the crystal's structure and ground state.", "Tm is calculated as trivalent, with its 4f electrons held in the core, so their moment and levels are left out. Its PAW file is pslibrary's, regenerated with an added f projector that was set by agreement with VASP.", "Tm's empty 4f level may really lie below the conduction band, and narrow the gap.", "The ground state's values with spin–orbit coupling are our DFT code's without it, plus the changes that VASP finds in r²SCAN, since our DFT code can't add it with our PAW files that hold 4f electrons in the core."], "values": {"band_gap_eV": 3.69, "gap_type": "indirect", "valence_top_at": "near k = (0.37, 0.5, 0.44)", "conduction_bottom_at": "near k = (0.39, 0, 0.29)", "least_direct_gap_eV": 3.74, "least_direct_gap_at": "zone-boundary point k = (0.5, 0, 0.5)", "band_gap_with_spin_orbit_eV": 3.62, "least_direct_gap_with_spin_orbit_eV": 3.67}, "structure": {"cell": {"a": 6.882, "b": 6.66, "c": 5.494}, "sites": [["Na", "4b", 0.2457, 0.1535, 0], ["Tm", "2a", 0, 0.3612, 0.491], ["Re", "2a", 0, 0.6679, 0.9755], ["N", "2a", 0, 0.4111, 0.0888], ["N", "2a", 0, 0.6554, 0.6497], ["N", "4b", 0.2218, 0.7991, 0.0647]], "relaxed_in": "r²SCAN", "starting_structure": "a calculated one from the Alexandria database"}, "ground_state": {"method": "r²SCAN", "program": "our DFT code", "energy_above_hull_meV_per_atom": 28, "band_gap_eV": 2.96, "band_gap_with_spin_orbit_eV": 2.9, "magnetic_order_without_4f_moments": "none"}, "notes_on_the_results": {"notes": ["The gap with spin–orbit coupling is HSE06's, less the 0.07 eV that the coupling takes from the gap in VASP's r²SCAN on this structure. That is only an estimate. The least direct gap with it is estimated in the same way. The coupling can't be added in our DFT code, since our PAW files with 4f electrons in the core are only scalar-relativistic."]}, "run_times": {"this_property": ["Our DFT code, HSE06 single point with band energies (16 atoms, 54 k-points, bands at 12 k-points): 4.0 min on 16 vCPUs (Intel Xeon)."]}}